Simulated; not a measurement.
{"formula": "Ca3MgRh8", "space_group": "R3m", "property": "relaxed structure and formation energy", "method": {"name": "r²SCAN", "program": "dft", "known_error": "On alloys and other crystals with few anions or none in our tests, it missed measured formation enthalpies by 0.05 eV per atom and volumes by 1.5% on average. Its competing phases and elements may have used any of our builds. Put on one zero, their energies agreed within 0.13 meV per atom in nine of ten, but about one magnetic run in fifty ended in another state."}, "notes": ["A learned potential took the relaxation's first steps, and DFT finished it. No distortion of lower symmetry was looked for, except any that an order of spins or orbitals brings, so the crystal may be unstable against one.", "The hull is built from a list of measured and predicted phases of these elements, in the same method. Most of those were relaxed by a learned potential and then loosely by DFT, which in a few left the potential's cell as it was.", "In our tests the cohesive energies of 22 transition metals missed by 0.4 eV per atom on average, and a compound carries its elements' errors in proportion.", "The states at the Fermi level are averaged over about 0.1 eV.", "A label such as Ca1 counts that element's sites, in the structure's order.", "The formation energy is relative to fcc Ca, hcp Mg and fcc Rh.", "Our list of phases has no other structure of this formula, so none was compared."], "caution": "Some of these results are doubtful; see the notes after them.", "values": {"formation_energy_eV_per_atom": -0.389, "energy_above_hull_meV_per_atom": 30, "cohesive_energy_eV_per_atom": 4.68, "band_gap_eV": 0.0, "states_at_fermi_level_per_eV_per_atom": 1.06, "unenhanced_sommerfeld_coefficient_mJ_per_K2_per_mol_of_atoms": 2.51, "density_g_per_cm3": 7.81, "volume_Å3_per_atom": 17.15, "magnetic_order": "none", "kind_of_order_is_decided_in_this_method": false, "dimensions_of_bonding": 3, "is_polar": true, "nearest_neighbours_Å": {"Rh–Rh": 2.6, "Ca–Rh": 3.02, "Mg–Rh": 3.03}, "neighbours": {"Ca1": "12 Rh (3 at 3.02 and 9 at 3.08 Å), 3 Mg at 3.21 Å and 1 Ca at 3.25 Å", "Ca2": "12 Rh (3 at 3.09, 6 at 3.11 and 3 at 3.12 Å) and 4 Ca (3 at 3.23 and 1 at 3.25 Å)", "Ca3": "12 Rh (9 at 3.09 and 3 at 3.16 Å), 1 Mg at 3.19 Å and 3 Ca at 3.23 Å", "Mg": "12 Rh (3 at 3.03, 6 at 3.07 and 3 at 3.08 Å) and 4 Ca (1 at 3.19 and 3 at 3.21 Å)", "Rh1": "6 Rh (3 at 2.60 and 3 at 2.61 Å), 3 Ca at 3.08 Å and 3 Mg at 3.08 Å [icosahedron]", "Rh2": "6 Rh (3 at 2.65 and 3 at 2.66 Å) and 6 Ca at 3.09 Å [icosahedron]", "Rh3": "6 Rh at 2.60 to 2.66 Å, 4 Ca (1 at 3.02, 2 at 3.09 and 1 at 3.12 Å) and 2 Mg at 3.07 Å [icosahedron]", "Rh4": "6 Rh (3 at 2.61 and 3 at 2.65 Å), 1 Mg at 3.03 Å and 5 Ca (2 at 3.08, 2 at 3.11 and 1 at 3.16 Å) [icosahedron]"}, "lowest_mixture_of_other_formulas": [{"formula": "CaRh2", "space_group": "P6_3/mmc", "share_of_atoms": 0.75, "formation_energy_eV_per_atom": -0.448, "structure_is_by_analogy": true}, {"formula": "MgRh3", "space_group": "Imm2", "share_of_atoms": 0.167, "formation_energy_eV_per_atom": -0.267, "structure_is_from": "the Materials Project"}, {"formula": "MgRh", "space_group": "Pm-3m", "share_of_atoms": 0.083, "formation_energy_eV_per_atom": -0.467, "structure_is_from": "the Materials Project"}], "energy_above_that_mixture_meV_per_atom": 30}, "structure": {"cell": {"a": 5.264, "c": 25.736}, "sites": [["Ca", "3a", 0, 0, 0], ["Ca", "3a", 0, 0, 0.1263], ["Ca", "3a", 0, 0, 0.5026], ["Mg", "3a", 0, 0, 0.6266], ["Rh", "3a", 0, 0, 0.3135], ["Rh", "3a", 0, 0, 0.8136], ["Rh", "9b", 0.1656, 0.8344, 0.8986], ["Rh", "9b", 0.1681, 0.8319, 0.3953]], "relaxed_in": "r²SCAN", "before_relaxation": {"source": "a calculated one from the Alexandria database", "space_group": "R3m", "cell": {"a": 5.307, "c": 26.026}, "sites": [["Ca", "3a", 0, 0, 0], ["Ca", "3a", 0, 0, 0.1261], ["Ca", "3a", 0, 0, 0.5026], ["Mg", "3a", 0, 0, 0.6262], ["Rh", "3a", 0, 0, 0.3134], ["Rh", "3a", 0, 0, 0.8135], ["Rh", "9b", 0.1656, 0.8344, 0.8985], ["Rh", "9b", 0.1682, 0.8318, 0.3952]]}}, "notes_on_the_results": {"notes": ["The magnetic order is undecided, since the lowest states are too close to rank with confidence. One of them has a net moment of 0.4 μB per formula unit, and the values are for another.", "This is the lowest state found from 11 collinear starts. With the full k-points, and relaxed only where that promised a gain, this state lies 0.1 meV per Rh below parallel spins."]}, "run_times": {"relaxation_and_ground_state": ["The learned potential PET-MAD, first guess at the structure, which DFT may not use (12 atoms): 13 s on 4 vCPUs (AMD EPYC).", "r²SCAN single point, 13 runs (12 atoms): from 15 s (196 k-points, light settings) to 55 s (196 k-points, spin-polarised, light settings) on 4 vCPUs (AMD EPYC), summing to 8.2 min.", "r²SCAN single point, 3 runs (12 atoms, spin-polarised): from 35 s to 45 s (both of those: 196 k-points, light settings) on 16 vCPUs (AMD EPYC), summing to 1.9 min.", "r²SCAN relaxation (12 atoms, 196 k-points, 4 steps): 10 s on 16 vCPUs (AMD EPYC).", "r²SCAN single point with band energies (12 atoms, 256 k-points, bands at 150 k-points): 25 s on 16 vCPUs (AMD EPYC).", "Together these used 74 vCPU-minutes."]}}